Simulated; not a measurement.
{"formula": "Rb2GdYS4", "space_group": "P-3m1", "property": "altermagnetism and spin splitting", "method": {"name": "r²SCAN+rVV10", "program": "dft", "known_error": "Its classing of a given order agreed with a second analysis for all 137 antiferromagnets in our tests, so it is as sure as the calculated order and structure."}, "notes": ["These values belong to the calculated collinear order, which may well not be the real one, and another order would have others.", "The remaining notes are on the crystal's structure and ground state.", "The gap in r²SCAN+rVV10 is typically 20 to 30% too narrow, by our tests.", "r²SCAN+rVV10 can choose the wrong magnetic order, or give one to a crystal that really has none."], "structure": {"cell": {"a": 4.063, "c": 15.239}, "sites": [["Rb", "2d", "1/3", "2/3", 0.2509], ["Gd", "1a", 0, 0, 0], ["Y", "1b", 0, 0, 0.5], ["S", "2d", "1/3", "2/3", 0.5965], ["S", "2d", "1/3", "2/3", 0.9016]], "relaxed_in": "r²SCAN+rVV10", "starting_structure": "a calculated one from the Open Quantum Materials Database"}, "values": {"is_altermagnet": false, "largest_spin_moment_within_a_sphere_μB": 6.97}, "ground_state": {"method": "r²SCAN+rVV10", "program": "dft", "energy_above_hull_meV_per_atom": 1, "magnetic_order": "antiferromagnetic"}, "notes_on_the_results": {"notes": ["In the calculated order, spins are opposed in 2/3 of the Gd–Gd pairs at 4.06 Å. The real crystal's pattern can be another.", "It isn't an altermagnet, since a translation takes one spin's atoms to the other's, which makes the two spins' bands the same at every k-point. None of the orders that were searched is one."]}}